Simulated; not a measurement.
{"material": "amorphous SiO₂/largely crystalline HfO₂ with an oxide layer of Ti, at 10.9×10¹⁴ cations/cm²", "family": "thinner and thicker dipole layers between amorphous silica and largely crystalline hafnia", "design": {"dopant": "Ti", "codopant": null, "share": 50, "cations": 12}, "added_cations_1e14_per_cm2": {"Ti": 10.88}, "method": "Learned potentials made this structure. NEP89 quenched the two films, and PET-MAD relaxed them, and then, with every mass set to 25 u, melted the middle of the stack at 5000 K, held it at 3200 K for 4.5 ps, cooled it to 1400 K in 9 ps and then to 100 K, and relaxed it. r²SCAN at 500 eV (PAW, Γ point, dipole correction) then relaxed it for up to 12 steps, towards 0.12 eV/Å. Atoms tagged 0 stayed where the potentials put them, and those tagged 2 moved as one body. The undoped stacks' and crystalline oxides' values were calculated beforehand in the DFT code, with the same PAW files. A threshold shift is the vacuum step of a blank, which is the same stack with a layer of HfO₂, less this stack's. The blank's layer has as many cations as this one. What HSE06 adds to the blank is taken from a blank with eight. No cell was tested for whether bonds still join the silica to the hafnia.", "check_against_measurements": "At this dose the method failed its check. With La, Al and Y, mean shifts from the blank were 0.37 V off, where predicting no shift gives 0.29, though the three came out in the measured order. From the stack with no layer, which wasn't the check's zero, they were 0.20 V off. The measured values were interpolated or scaled from other doses, and the other elements and quantities are unchecked at this one. Measured with Ti alone, in other stacks: about +0.25 V for 1 nm of its oxide (Maeng et al., Applied Physics Letters 96, 082905, 2010).", "limits": "There is no silicon channel, gate metal or fixed charge, and the layer was put at the interface by hand. The potentials have no explicit long-range electrostatics. PET-MAD's energies favour large dipoles more than r²SCAN's do, so it probably exaggerates differences between layers. The slab's free faces can set its gap. The melt's height is fixed by an assumed volume for each oxide, which the added thickness mostly repeats.", "note": "This is one small glass. Its step scatters from glass to glass by 0.6 to 1.2 V, depending on the layer, so only the mean of many is a prediction. A state's shares are as the DFT code divides it among the atoms, and another division would give other shares.", "zero_of_the_shifts": "The blank only adds HfO₂ to HfO₂, which should shift nothing, yet its vacuum step lies 0.41 ± 0.05 V from that of the stack with no layer, for an unknown cause. So the zero of these shifts is unsure by about that much, and those from the blank were mostly more negative than the measured ones. This layer's mean shift is negative from the blank and positive from the stack with no layer, so the calculation doesn't show which way it moves a threshold.", "threshold_shift_of_all_cells_V": {"mean": -0.198, "standard_error": 0.073, "cells": 126, "mean_from_the_stack_with_no_layer": 0.211}, "r2SCAN": {"vacuum_step_hafnia_less_silica_eV": -1.436, "slab_gap_eV": 2.651, "highest_filled_state_shares": {"O": 0.94, "Si": 0.04, "Hf": 0.0, "Ti": 0.01}, "lowest_empty_state_shares": {"O": 0.2, "Si": 0.01, "Hf": 0.02, "Ti": 0.78}, "threshold_shift_V": 0.083, "largest_force_left_eV_per_angstrom": 0.093, "dopants": {"Ti": {"effective_coordination_number": 4.44, "oxygen_bond_angstrom": 1.886, "share_of_its_oxygens_on_Si": 0.36, "share_of_its_oxygens_on_Hf": 0.52}}, "Si_O_Si_bridges": 42, "oxygens_on_one_Si": 13, "O_O_bonds": 0}, "structure_from_the_learned_potentials": {"cell_angstrom": [10.5, 10.5, 30.0], "elements": "O O O O Si Si O Si Si Si Si O O Si O O O O Si O O O Si O O O Si Si O Si Si Si Si O O O O Si O O O Si O Si O O O O Si O O O O O O Si Si O Si O O O O O Si O O O O Si O O Hf O O O O O O O O O O O O O O Hf O Hf O Hf O O Hf O O O O O Hf Hf O Hf O O O O O Hf O Hf Hf Hf O Hf O Hf O Hf O O O O O O Hf Hf Hf O Hf O O O Hf Hf Hf O O O O Hf Hf O O O O O O O O O Ti Ti Ti O O Ti Ti O O Ti O Ti O O O O Ti O O Ti O O Ti O Ti O Ti O", "tags": "111001101011111101001001001001000101011101111011100000110100111010100101112111121122211222112212121121212222222112221212121211122212112121121112111111111111111111111111111111111111", "positions_angstrom": [[1.14, 2.611, 9.822], [4.159, 8.094, 16.033], [0.145, 4.667, 13.697], [1.158, 9.436, 7.233], [10.282, 9.322, 8.039], [8.838, 8.638, 13.288], [3.714, 1.351, 13.012], [3.871, 9.848, 6.547], [0.592, 1.599, 11.021], [7.702, 5.45, 6.498], [4.296, 0.047, 9.316], [4.045, 5.974, 11.691], [1.39, 4.898, 11.151], [2.764, 7.318, 15.5], [4.554, 9.582, 12.879], [0.33, 2.751, 12.22], [6.388, 6.367, 6.299], [9.665, 0.824, 10.692], [8.786, 3.986, 8.892], [4.925, 8.612, 6.377], [10.222, 4.668, 9.123], [4.45, 1.598, 8.868], [5.206, 7.167, 7.06], [7.995, 9.01, 9.837], [5.641, 7.363, 8.625], [8.546, 9.056, 5.459], [4.176, 6.199, 13.278], [4.771, 2.083, 7.355], [7.656, 3.997, 5.764], [1.182, 4.259, 9.655], [1.164, 9.407, 5.621], [3.706, 4.853, 7.955], [9.131, 0.048, 5.862], [4.751, 4.912, 9.197], [3.899, 6.18, 7.02], [8.172, 3.455, 10.315], [9.299, 10.493, 7.492], [7.363, 3.752, 11.723], [5.491, 0.681, 17.483], [6.38, 4.972, 11.283], [9.624, 7.906, 7.578], [9.337, 9.704, 10.529], [5.439, 7.277, 13.568], [5.782, 8.629, 12.621], [5.804, 9.958, 9.209], [0.422, 7.996, 5.213], [3.7, 10.249, 10.741], [5.943, 8.068, 11.112], [4.846, 4.852, 10.794], [3.931, 3.467, 7.123], [6.352, 2.299, 7.223], [4.395, 0.877, 6.312], [0.125, 0.099, 5.155], [2.744, 9.601, 5.362], [7.052, 5.764, 14.852], [3.131, 10.469, 12.291], [9.46, 7.758, 5.943], [2.448, 5.902, 16.183], [7.792, 2.586, 6.569], [8.871, 6.288, 5.723], [8.334, 4.292, 12.9], [6.499, 2.592, 12.527], [9.578, 8.967, 11.924], [8.246, 1.367, 5.58], [6.399, 8.529, 9.625], [8.867, 2.793, 7.781], [1.677, 0.617, 11.595], [2.251, 5.004, 8.654], [7.91, 5.144, 8.104], [1.207, 4.165, 12.578], [3.472, 9.816, 8.135], [0.078, 9.275, 9.591], [8.591, 9.693, 16.275], [2.435, 8.828, 18.252], [1.452, 9.453, 24.842], [8.327, 1.929, 18.427], [9.639, 7.652, 19.264], [2.628, 3.727, 19.179], [8.381, 4.572, 18.769], [6.695, 5.954, 24.844], [3.285, 0.692, 19.041], [0.422, 5.329, 20.804], [1.767, 7.702, 23.025], [9.51, 9.458, 24.792], [9.507, 5.962, 24.799], [5.038, 8.715, 19.109], [0.892, 1.384, 14.612], [5.548, 0.705, 24.413], [4.297, 4.212, 22.832], [8.139, 5.958, 23.323], [7.369, 6.929, 18.348], [3.252, 7.802, 20.078], [4.297, 0.705, 22.827], [7.023, 4.207, 23.029], [4.004, 4.205, 20.596], [7.022, 0.706, 23.028], [3.234, 6.004, 21.186], [4.253, 5.965, 24.79], [8.426, 6.028, 21.228], [0.481, 3.412, 15.791], [5.551, 4.206, 24.416], [4.519, 0.683, 20.688], [7.021, 7.707, 23.031], [9.535, 3.456, 17.26], [1.77, 0.705, 23.025], [9.549, 0.706, 22.838], [9.509, 2.456, 24.793], [6.696, 9.457, 24.844], [1.768, 4.209, 23.019], [2.885, 9.454, 23.308], [4.254, 9.457, 24.782], [8.894, 0.905, 20.235], [0.45, 9.072, 18.379], [0.305, 0.704, 24.42], [9.548, 4.209, 22.84], [5.547, 7.706, 24.417], [8.271, 9.781, 18.31], [0.305, 4.205, 24.42], [0.277, 5.122, 18.037], [0.302, 7.703, 24.423], [1.316, 8.194, 20.322], [1.451, 5.951, 24.843], [8.295, 9.456, 21.05], [1.452, 2.458, 24.836], [9.016, 5.285, 16.296], [3.079, 2.291, 21.191], [3.934, 9.864, 17.425], [2.888, 5.956, 23.311], [8.137, 9.456, 23.321], [4.254, 2.457, 24.781], [9.255, 4.226, 20.73], [6.696, 2.456, 24.84], [8.86, 1.528, 13.429], [2.93, 6.303, 18.686], [8.139, 2.456, 23.319], [10.314, 7.12, 21.044], [2.886, 2.458, 23.307], [6.48, 0.354, 19.962], [8.116, 2.505, 21.209], [9.55, 7.703, 22.838], [10.423, 2.557, 20.309], [1.668, 1.884, 19.622], [7.12, 8.796, 19.499], [4.297, 7.705, 22.829], [1.548, 8.342, 15.718], [9.689, 7.878, 16.854], [5.531, 5.235, 19.745], [5.279, 2.558, 19.862], [3.26, 3.377, 16.492], [6.161, 3.474, 17.415], [4.286, 3.421, 11.288], [0.256, 0.176, 19.587], [10.107, 2.649, 14.118], [9.233, 6.443, 17.763], [4.923, 3.972, 15.944], [2.911, 6.956, 13.907], [7.056, 8.313, 15.999], [1.139, 9.94, 14.918], [5.964, 7.059, 15.551], [7.26, 9.084, 13.168], [8.561, 3.014, 15.39], [6.364, 1.856, 18.485], [9.649, 9.452, 14.455], [1.823, 2.155, 16.18], [5.389, 5.729, 16.823], [2.576, 3.731, 13.281], [7.389, 0.56, 15.447], [2.146, 9.726, 13.484], [6.53, 5.234, 18.328], [5.486, 2.658, 14.855], [10.482, 10.299, 16.761], [2.137, 5.072, 17.803], [2.637, 0.386, 16.189], [0.894, 2.242, 17.781], [8.733, 5.442, 14.304], [3.428, 9.544, 21.193], [4.33, 2.961, 13.042], [9.012, 7.071, 13.629], [7.349, 1.957, 14.366], [4.625, 4.911, 14.174]]}, "structure_after_r2SCAN": {"cell_angstrom": [10.5, 10.5, 30.0], "elements": "O O O O Si Si O Si Si Si Si O O Si O O O O Si O O O Si O O O Si Si O Si Si Si Si O O O O Si O O O Si O Si O O O O Si O O O O O O Si Si O Si O O O O O Si O O O O Si O O Hf O O O O O O O O O O O O O O Hf O Hf O Hf O O Hf O O O O O Hf Hf O Hf O O O O O Hf O Hf Hf Hf O Hf O Hf O Hf O O O O O O Hf Hf Hf O Hf O O O Hf Hf Hf O O O O Hf Hf O O O O O O O O O Ti Ti Ti O O Ti Ti O O Ti O Ti O O O O Ti O O Ti O O Ti O Ti O Ti O", "tags": "111001101011111101001001001001000101011101111011100000110100111010100101112111121122211222112212121121212222222112221212121211122212112121121112111111111111111111111111111111111111", "positions_angstrom": [[1.147, 2.624, 9.809], [3.91, 7.905, 15.933], [0.054, 4.676, 13.662], [1.158, 9.436, 7.233], [10.282, 9.322, 8.039], [8.748, 8.594, 13.201], [3.6, 1.322, 13.008], [3.871, 9.848, 6.547], [0.532, 1.616, 10.969], [7.702, 5.45, 6.498], [4.26, 0.057, 9.325], [3.983, 5.954, 11.598], [1.342, 4.893, 11.156], [2.538, 7.127, 15.369], [4.493, 9.592, 12.824], [0.225, 2.753, 12.18], [6.388, 6.367, 6.299], [9.604, 0.884, 10.573], [8.786, 3.986, 8.892], [4.925, 8.612, 6.377], [10.216, 4.672, 9.119], [4.45, 1.598, 8.868], [5.206, 7.167, 7.06], [7.961, 9.015, 9.796], [5.641, 7.363, 8.625], [8.546, 9.056, 5.459], [4.051, 6.127, 13.192], [4.771, 2.083, 7.355], [7.656, 3.997, 5.764], [1.176, 4.272, 9.651], [1.164, 9.407, 5.621], [3.706, 4.853, 7.955], [9.131, 0.048, 5.862], [4.786, 4.89, 9.165], [3.899, 6.18, 7.02], [8.155, 3.464, 10.319], [9.299, 10.493, 7.492], [7.298, 3.676, 11.711], [5.234, 0.473, 17.355], [6.33, 4.923, 11.317], [9.624, 7.906, 7.578], [9.278, 9.761, 10.467], [5.238, 7.255, 13.52], [5.675, 8.578, 12.591], [5.763, 9.964, 9.273], [0.422, 7.996, 5.213], [3.578, 10.262, 10.712], [5.906, 8.028, 11.093], [4.816, 4.821, 10.76], [3.931, 3.467, 7.123], [6.352, 2.299, 7.223], [4.395, 0.877, 6.312], [0.125, 0.099, 5.155], [2.744, 9.601, 5.362], [7.049, 5.95, 14.7], [3.028, 10.45, 12.266], [9.46, 7.758, 5.943], [2.257, 5.704, 16.045], [7.792, 2.586, 6.569], [8.871, 6.288, 5.723], [8.236, 4.134, 12.97], [6.388, 2.508, 12.437], [9.481, 9.125, 11.907], [8.246, 1.367, 5.58], [6.37, 8.526, 9.622], [8.867, 2.793, 7.781], [1.564, 0.616, 11.602], [2.251, 5.004, 8.654], [7.91, 5.144, 8.104], [1.124, 4.15, 12.571], [3.472, 9.816, 8.135], [0.05, 9.283, 9.596], [8.403, 9.567, 16.213], [2.2, 8.559, 18.127], [1.165, 9.163, 24.712], [8.061, 1.713, 18.295], [9.387, 7.404, 19.158], [2.364, 3.472, 19.062], [8.18, 4.354, 18.613], [6.408, 5.665, 24.714], [3.016, 0.435, 18.919], [0.14, 5.046, 20.686], [1.48, 7.413, 22.895], [9.223, 9.168, 24.662], [9.22, 5.672, 24.669], [4.796, 8.503, 18.978], [0.663, 1.244, 14.522], [5.26, 0.415, 24.283], [4.01, 3.922, 22.702], [7.852, 5.668, 23.192], [7.142, 6.714, 18.237], [3.012, 7.53, 19.945], [4.01, 0.415, 22.697], [6.736, 3.917, 22.899], [3.738, 3.947, 20.469], [6.735, 0.416, 22.898], [2.958, 5.728, 21.057], [3.966, 5.675, 24.66], [8.146, 5.752, 21.093], [0.341, 3.308, 15.686], [5.264, 3.917, 24.286], [4.244, 0.411, 20.564], [6.734, 7.417, 22.901], [9.38, 3.241, 17.182], [1.483, 0.415, 22.895], [9.262, 0.416, 22.708], [9.222, 2.166, 24.663], [6.409, 9.167, 24.714], [1.481, 3.919, 22.889], [2.598, 9.164, 23.178], [3.967, 9.168, 24.652], [8.649, 0.638, 20.07], [0.22, 8.827, 18.296], [0.018, 0.415, 24.29], [9.261, 3.919, 22.71], [5.26, 7.416, 24.287], [8.122, 9.615, 18.28], [0.018, 3.916, 24.29], [0.096, 4.962, 17.918], [0.015, 7.414, 24.293], [1.078, 7.872, 20.178], [1.164, 5.661, 24.713], [7.994, 9.18, 20.934], [1.165, 2.168, 24.706], [8.866, 5.088, 16.145], [2.789, 2.01, 21.063], [3.705, 9.619, 17.316], [2.601, 5.666, 23.181], [7.85, 9.167, 23.191], [3.967, 2.167, 24.651], [8.97, 3.951, 20.62], [6.409, 2.166, 24.71], [8.699, 1.444, 13.309], [2.842, 6.001, 18.543], [7.852, 2.166, 23.189], [10.058, 6.838, 20.929], [2.599, 2.168, 23.176], [6.227, 0.123, 19.812], [7.85, 2.221, 21.078], [9.263, 7.413, 22.708], [10.131, 2.32, 20.085], [1.414, 1.643, 19.492], [6.888, 8.561, 19.351], [4.01, 7.415, 22.699], [1.301, 8.131, 15.56], [9.422, 7.696, 16.739], [5.315, 4.965, 19.667], [4.994, 2.296, 19.768], [3.062, 3.221, 16.424], [5.874, 3.293, 17.367], [4.195, 3.408, 11.234], [0.046, -0.087, 19.525], [9.924, 2.556, 14.03], [9.018, 6.232, 17.636], [4.732, 3.845, 15.898], [2.716, 6.79, 13.775], [6.74, 8.312, 16.096], [1.007, 9.794, 14.851], [5.808, 6.985, 15.482], [7.155, 8.957, 13.186], [8.425, 2.726, 15.409], [6.104, 1.61, 18.402], [9.484, 9.355, 14.438], [1.628, 2.005, 16.046], [5.287, 5.559, 16.683], [2.482, 3.683, 13.266], [7.178, 0.393, 15.31], [2.056, 9.642, 13.426], [6.323, 5.01, 18.256], [5.363, 2.595, 14.773], [10.308, 10.096, 16.723], [1.948, 4.833, 17.653], [2.405, 0.193, 16.076], [0.662, 2.019, 17.629], [8.728, 5.456, 14.2], [3.158, 9.265, 21.057], [4.244, 2.926, 12.984], [9.046, 7.017, 13.374], [7.192, 1.818, 14.296], [4.561, 4.858, 14.087]]}, "run_times": ["melt and quench of 2 cells with the learned potential PET-MAD, 64 runs (180 atoms): 2,387 to 5,662 s each on 4 vCPUs (AMD EPYC, Intel Xeon).", "r²SCAN relaxation, 128 runs (180 atoms): 97 to 650 s each on 16 vCPUs (AMD EPYC, Intel Xeon).", "HSE06 single point, 4 runs (180 atoms): 464 to 600 s each on 16 vCPUs (AMD EPYC)."]}